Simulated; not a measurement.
{"formula": "CuMnGaS3", "space_group": "Cm", "property": "relaxed structure and formation energy", "method": {"name": "r²SCAN", "program": "dft", "known_error": "On compounds other than oxides and halides in our tests, it missed measured formation enthalpies by 0.06 eV per atom and volumes by 1.6% on average. Its competing phases and elements may have used any of our builds. Put on one zero, their energies agreed within 0.13 meV per atom in nine of ten, but about one magnetic run in fifty ended in another state."}, "notes": ["A learned potential took the relaxation's first steps, and DFT finished it. No distortion of lower symmetry was looked for, except any that an order of spins or orbitals brings, so the crystal may be unstable against one.", "The hull is built from a list of measured and predicted phases of these elements, in the same method. Most of those were relaxed by a learned potential and then loosely by DFT, which in a few left the potential's cell as it was.", "In our tests the cohesive energies of 22 transition metals missed by 0.4 eV per atom on average, and a compound carries its elements' errors in proportion.", "A label such as S1 counts that element's sites, in the structure's order.", "Our list of phases has no other structure of this formula, so none was compared.", "Its gap is called direct or indirect in the zone of the magnetic cell, which is twice as large as the crystal's primitive cell and folds its bands.", "r²SCAN can choose the wrong magnetic order, or give one to a crystal that really has none."], "caution": "Some of these results are doubtful; see the notes after them.", "values": {"formation_energy_eV_per_atom": -0.825, "energy_above_hull_meV_per_atom": 23, "cohesive_energy_eV_per_atom": 3.96, "band_gap_eV": 1.22, "gap_is_direct": false, "least_direct_gap_eV": 1.24, "density_g_per_cm3": 4.03, "volume_Å3_per_atom": 19.51, "magnetic_order": "antiferromagnetic", "kind_of_order_is_decided_in_this_method": true, "net_moment_μB_per_formula_unit": 0.0, "dimensions_of_bonding": 3, "is_polar": true, "nearest_neighbours_Å": {"Ga–S": 2.24, "Cu–S": 2.28, "Mn–S": 2.38}, "neighbours": {"Cu": "4 S (2 at 2.28, 1 at 2.31 and 1 at 2.32 Å) [CuS₄ tetrahedron]", "Mn": "4 S (3 at 2.38 and 1 at 2.44 Å) [MnS₄ tetrahedron, angles 105 to 112°]", "Ga": "4 S (1 at 2.24, 1 at 2.28 and 2 at 2.34 Å) [GaS₄ tetrahedron]", "S1": "1 Cu at 2.32 Å, 2 Ga at 2.34 Å and 1 Mn at 2.44 Å", "S2": "1 Ga at 2.24 Å, 2 Cu at 2.28 Å and 1 Mn at 2.38 Å", "S3": "1 Ga at 2.28 Å, 1 Cu at 2.31 Å and 2 Mn at 2.38 Å"}, "shortest_distances_of_other_pairs_Å": {"Cu–Ga": 3.71, "Mn–Ga": 3.73, "Cu–Cu": 3.77, "Mn–Mn": 3.77, "Ga–Ga": 3.77, "Cu–Mn": 3.79}, "lowest_mixture_of_other_formulas": [{"formula": "CuGaS2", "space_group": "I-42d", "share_of_atoms": 0.667, "formation_energy_eV_per_atom": -0.712, "structure_is_from": "the Materials Project"}, {"formula": "MnS", "space_group": "F-43m", "share_of_atoms": 0.333, "formation_energy_eV_per_atom": -1.12, "structure_is_from": "the Materials Project"}], "energy_above_that_mixture_meV_per_atom": 23}, "structure": {"cell": {"a": 12.643, "b": 3.772, "c": 5.437, "beta": 115.43}, "sites": [["Cu", "2a", 0, 0, 0], ["Mn", "2a", 0.3341, 0, 0.3293], ["Ga", "2a", 0.6611, 0, 0.6416], ["S", "2a", 0.1595, 0, 0.8954], ["S", "2a", 0.5026, 0, 0.2397], ["S", "2a", 0.8321, 0, 0.5958]], "relaxed_in": "r²SCAN", "before_relaxation": {"source": "a calculated one, made by putting other elements into a structure from the Materials Project or the Crystallography Open Database and relaxing it with the learned potential PET-OMat", "space_group": "Cm", "cell": {"a": 12.698, "b": 3.83, "c": 5.436, "beta": 115.33}, "sites": [["Cu", "2a", 0, 0, 0], ["Mn", "2a", 0.3358, 0, 0.3259], ["Ga", "2a", 0.6633, 0, 0.6426], ["S", "2a", 0.1613, 0, 0.8988], ["S", "2a", 0.5027, 0, 0.237], ["S", "2a", 0.8341, 0, 0.5925]]}}, "notes_on_the_results": {"notes": ["Through its 4 S, Cu shares corners with 2 Cu (Cu–S–Cu 111°), 5 Mn and 5 Ga. Through its 4 S, Mn shares corners with 5 Cu, 2 Mn (Mn–S–Mn 105°) and 5 Ga. Through its 4 S, Ga shares corners with 5 Cu, 5 Mn and 2 Ga (Ga–S–Ga 107°).", "The formation energy is relative to fcc Cu, antiferromagnetic δ-Mn (lower in r²SCAN than its usual form), α-Ga and orthorhombic S₈.", "The MnS in the mixture lies 45 meV per atom below its usual form, which is in space group Fm-3m (COD 9008675).", "Without a U, the gap in r²SCAN of a compound with moments on an open d shell can be several times too narrow."]}, "run_times": {"relaxation_and_ground_state": ["r²SCAN single point, 15 runs (spin-polarised): from 7 s (6 atoms, 72 k-points) to 1.8 min (24 atoms, 40 k-points, light settings) on 4 vCPUs, summing to 6.5 min.", "r²SCAN relaxation, 2 runs (spin-polarised): 21 s (12 atoms, 48 k-points, 6 steps) and 39 s (6 atoms, 160 k-points, 5 steps) on 4 vCPUs.", "r²SCAN single point with band energies, 2 runs (12 atoms, 192 k-points, spin-polarised): 54 s (bands at 29 k-points) and 2.4 min (bands at 189 k-points) on 4 vCPUs (Intel Xeon 6975P-C).", "Together these used 43 vCPU-minutes."]}}